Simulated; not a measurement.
{"material": "amorphous SiO₂/largely crystalline HfO₂ with an oxide layer of Sm, at 3.6×10¹⁴ cations/cm²", "family": "thinner and thicker dipole layers between amorphous silica and largely crystalline hafnia", "design": {"dopant": "Sm", "codopant": null, "share": 50, "cations": 4}, "added_cations_1e14_per_cm2": {"Sm": 3.63}, "method": "Learned potentials made this structure. NEP89 quenched the two films, and PET-MAD relaxed them, and then, with every mass set to 25 u, melted the middle of the stack at 5000 K, held it at 3200 K for 4.5 ps, cooled it to 1400 K in 9 ps and then to 100 K, and relaxed it. r²SCAN in our DFT code at 500 eV (PAW, Γ point, dipole correction) then relaxed it for up to 12 steps, towards 0.12 eV/Å. Atoms tagged 0 stayed where the potentials put them, and those tagged 2 moved as one body. The undoped stacks' and crystalline oxides' values were calculated beforehand in our DFT code, with the same PAW files. A threshold shift is the vacuum step of a blank, which is the same stack with a layer of HfO₂, less this stack's. The learned potential is poor for open 4f shells, so it melted Y in place of Sm, and only the DFT relaxation tells the two apart. There Sm is trivalent, with its 4f electrons held in the core, so their levels are left out of the gap. The blank's layer has as many cations as this one. What HSE06 adds to the blank is taken from a blank with eight. No cell was tested for whether bonds still join the silica to the hafnia.", "check_against_measurements": "At this dose the method failed its check. With La, Al and Y, mean shifts from the blank were 0.165 V off, where predicting no shift gives 0.166, though the three came out in the measured order. From the stack with no layer, which wasn't the check's zero, they were 0.05 V off. The measured values were interpolated or scaled from other doses, and the other elements and quantities are unchecked at this one. No measured shift was compared for Sm.", "limits": "There is no silicon channel, gate metal or fixed charge, and the layer was put at the interface by hand. The potentials have no explicit long-range electrostatics. PET-MAD's energies favour large dipoles more than r²SCAN's do, so it probably exaggerates differences between layers. The slab's free faces can set its gap. The melt's height is fixed by an assumed volume for each oxide, which the added thickness mostly repeats.", "note": "This is one small glass. Its step scatters from glass to glass by 0.6 to 1.2 V, depending on the layer, so only the mean of many is a prediction. A state's shares are as our DFT code divides it among the atoms, and another division would give other shares.", "caution": "Some of these results are doubtful; see the notes after them.", "zero_of_the_shifts": "The blank only adds HfO₂ to HfO₂, which should shift nothing, yet its vacuum step lies 0.21 ± 0.05 V from that of the stack with no layer, for an unknown cause. So the zero of these shifts is unsure by about that much, and those from the blank were mostly more negative than the measured ones.", "threshold_shift_of_all_cells_V": {"mean": -0.344, "standard_error": 0.074, "cells": 128, "mean_from_the_stack_with_no_layer": -0.13}, "r2SCAN": {"vacuum_step_hafnia_less_silica_eV": -0.302, "slab_gap_eV": 4.379, "highest_filled_state_shares": {"O": 0.95, "Si": 0.0, "Hf": 0.05, "Sm": 0.0}, "lowest_empty_state_shares": {"O": 0.6, "Si": 0.09, "Hf": 0.25, "Sm": 0.06}, "threshold_shift_V": -1.49, "largest_force_left_eV_per_angstrom": 0.142, "dopants": {"Sm": {"effective_coordination_number": 4.66, "oxygen_bond_angstrom": 2.31, "share_of_its_oxygens_on_Si": 0.68, "share_of_its_oxygens_on_Hf": 0.42}}, "Si_O_Si_bridges": 41, "oxygens_on_one_Si": 14, "O_O_bonds": 0}, "structure_from_the_learned_potentials": {"cell_angstrom": [10.5, 10.5, 28.0], "elements": "O Si O O O O O O O O O O O Si Si Si O O Si Si O O O O Si Si O Si Si O Si O Si O O O O Si O Si Si O O O Si O O O O O Si O O O O O O O Si O Si O Si O O Si Si Si Si O O O O Hf O O O Hf O O O Hf O O Hf O O Hf Hf O O Hf O O O O Hf O O O O Hf Hf O Hf O Hf Hf O Hf O O O Hf O O Hf O O Hf O O O Hf Hf O Hf O O O O Hf Hf O O Hf O O O O O Hf O O O O O O O Sm Sm Sm O Sm", "tags": "1001100011101111001100100000111001101100011111010110100111100001110011001211212221112211222111111221212222212112122211212211211122122112211122211111111111", "positions_angstrom": [[1.032, 9.964, 12.329], [8.002, 7.991, 6.104], [7.133, 3.147, 7.475], [7.925, 6.472, 9.452], [2.588, 5.972, 11.017], [8.863, 3.274, 5.568], [6.727, 7.056, 5.718], [1.797, 2.548, 8.554], [0.232, 3.361, 10.42], [6.956, 6.365, 12.207], [3.219, 8.225, 9.903], [3.029, 1.208, 6.64], [3.267, 0.209, 13.312], [6.213, 0.872, 11.122], [0.539, 2.919, 11.984], [5.892, 7.126, 13.167], [7.755, 9.486, 5.443], [6.931, 1.698, 5.219], [7.291, 4.812, 11.85], [5.116, 3.193, 13.002], [6.109, 5.636, 7.851], [7.339, 0.576, 7.579], [0.05, 0.805, 10.004], [2.779, 5.827, 8.456], [5.842, 5.8, 6.264], [6.678, 1.872, 8.346], [9.803, 2.257, 8.023], [6.895, 0.259, 6.02], [3.945, 9.687, 9.814], [6.369, 8.597, 13.494], [3.461, 5.774, 12.428], [10.271, 7.116, 8.236], [10.006, 3.238, 6.705], [2.935, 0.192, 10.56], [8.86, 4.718, 11.755], [5.298, 10.439, 6.022], [6.613, 3.822, 12.936], [0.935, 5.56, 13.804], [10.113, 4.796, 7.151], [2.876, 5.554, 6.856], [8.895, 7.682, 8.894], [6.912, 1.773, 9.934], [0.452, 4.992, 15.193], [5.389, 10.098, 10.49], [9.475, 1.659, 14.248], [9.264, 10.498, 14.14], [8.03, 8.326, 7.689], [4.113, 4.296, 12.338], [1.516, 6.285, 6.271], [5.265, 1.794, 12.129], [2.268, 0.429, 12.038], [4.183, 9.732, 8.188], [7.427, 0.327, 12.027], [0.881, 2.665, 6.056], [4.234, 6.1, 6.133], [9.411, 8.311, 10.281], [5.542, 6.122, 14.419], [4.638, 2.908, 14.538], [3.439, 6.64, 9.739], [3.01, 3.944, 6.663], [10.464, 6.344, 6.812], [6.355, 4.455, 5.448], [4.367, 0.51, 7.226], [0.881, 4.373, 12.629], [1.871, 2.025, 12.05], [6.428, 5.794, 9.399], [2.219, 2.569, 6.975], [7.271, 3.165, 5.863], [0.362, 2.164, 9.265], [5.042, 6.5, 9.862], [9.401, 7.14, 5.806], [5.075, 1.674, 8.129], [4.119, 7.072, 19.188], [9.262, 10.038, 22.353], [1.043, 8.96, 15.27], [0.435, 7.364, 19.162], [5.762, 8.574, 20.96], [9.263, 6.283, 18.55], [2.262, 0.797, 20.773], [2.263, 3.322, 20.962], [7.513, 0.831, 22.729], [6.997, 8.611, 17.567], [4.036, 1.763, 18.977], [7.601, 5.004, 18.122], [7.511, 7.456, 21.25], [4.01, 6.082, 22.721], [0.165, 6.748, 13.054], [4.12, 2.708, 16.476], [2.262, 10.039, 22.355], [4.013, 8.89, 22.781], [9.26, 0.792, 20.77], [5.883, 0.764, 18.671], [7.432, 2.162, 19.068], [7.351, 7.285, 19.145], [7.723, 10.166, 18.655], [5.315, 9.575, 17.94], [0.466, 3.564, 16.597], [4.012, 0.832, 22.725], [2.262, 8.572, 20.963], [2.625, 6.59, 16.851], [5.763, 6.048, 20.768], [2.31, 7.57, 18.504], [4.012, 2.207, 21.254], [9.262, 3.317, 20.965], [5.762, 4.791, 22.35], [7.509, 3.642, 22.78], [4.011, 7.458, 21.252], [4.232, 6.843, 15.735], [7.511, 8.89, 22.777], [2.673, 9.983, 15.044], [10.2, 10.458, 17.31], [0.513, 3.639, 22.78], [2.262, 3.041, 17.232], [5.763, 10.04, 22.353], [9.264, 8.569, 20.962], [0.509, 6.08, 22.73], [9.216, 1.105, 18.621], [9.018, 7.678, 17.059], [9.266, 6.041, 20.769], [2.264, 0.945, 18.442], [2.256, 6.046, 20.771], [4.013, 3.641, 22.78], [3.088, 0.853, 16.433], [9.713, 9.245, 15.912], [0.512, 7.452, 21.255], [4.089, 8.684, 15.276], [5.794, 5.788, 18.634], [2.305, 9.504, 18.255], [0.513, 8.888, 22.781], [7.512, 6.083, 22.721], [8.012, 2.137, 14.785], [2.262, 4.79, 22.353], [7.511, 2.204, 21.255], [9.277, 2.585, 17.24], [5.075, 4.313, 17.328], [0.512, 2.204, 21.254], [5.762, 3.324, 20.959], [7.613, 9.533, 15.91], [10.436, 4.927, 17.91], [0.575, 1.817, 19.138], [5.765, 0.798, 20.773], [9.262, 4.789, 22.354], [0.51, 0.829, 22.725], [5.739, 7.009, 17.034], [2.585, 5.903, 13.827], [0.265, 2.132, 15.072], [6.592, 4.522, 10.373], [9.801, 2.072, 12.648], [5.84, 1.679, 16.814], [6.859, 0.05, 14.195], [7.341, 3.289, 16.758], [9.603, 10.192, 11.54], [4.422, 7.068, 12.405], [10.316, 6.024, 11.106]]}, "structure_after_r2SCAN": {"cell_angstrom": [10.5, 10.5, 28.0], "elements": "O Si O O O O O O O O O O O Si Si Si O O Si Si O O O O Si Si O Si Si O Si O Si O O O O Si O Si Si O O O Si O O O O O Si O O O O O O O Si O Si O Si O O Si Si Si Si O O O O Hf O O O Hf O O O Hf O O Hf O O Hf Hf O O Hf O O O O Hf O O O O Hf Hf O Hf O Hf Hf O Hf O O O Hf O O Hf O O Hf O O O Hf Hf O Hf O O O O Hf Hf O O Hf O O O O O Hf O O O O O O O Sm Sm Sm O Sm", "tags": "1001100011101111001100100000111001101100011111010110100111100001110011001211212221112211222111111221212222212112122211212211211122122112211122211111111111", "positions_angstrom": [[1.336, 10.036, 12.685], [8.002, 7.991, 6.104], [7.133, 3.147, 7.475], [7.95, 6.44, 9.435], [2.579, 5.907, 10.984], [8.863, 3.274, 5.568], [6.727, 7.056, 5.718], [1.797, 2.548, 8.554], [0.277, 3.296, 10.427], [6.954, 6.274, 12.112], [3.264, 8.186, 9.898], [3.029, 1.208, 6.64], [3.64, 0.215, 13.254], [6.271, 0.835, 11.084], [0.606, 2.823, 11.983], [5.883, 7.022, 13.079], [7.755, 9.486, 5.443], [6.931, 1.698, 5.219], [7.301, 4.712, 11.809], [5.11, 3.128, 12.939], [6.109, 5.636, 7.851], [7.339, 0.576, 7.579], [0.135, 0.747, 10.022], [2.779, 5.827, 8.456], [5.842, 5.8, 6.264], [6.678, 1.872, 8.346], [9.803, 2.257, 8.023], [6.895, 0.259, 6.02], [3.986, 9.647, 9.808], [6.351, 8.491, 13.373], [3.458, 5.694, 12.387], [10.271, 7.116, 8.236], [10.006, 3.238, 6.705], [2.962, 0.138, 10.557], [8.866, 4.568, 11.756], [5.298, 10.439, 6.022], [6.601, 3.764, 12.91], [0.925, 5.473, 13.788], [10.113, 4.796, 7.151], [2.876, 5.554, 6.856], [8.895, 7.682, 8.894], [6.979, 1.735, 9.909], [0.419, 4.872, 15.149], [5.436, 10.064, 10.444], [9.461, 1.483, 14.168], [9.352, 10.336, 14.05], [8.03, 8.326, 7.689], [4.102, 4.224, 12.272], [1.516, 6.285, 6.271], [5.275, 1.799, 11.979], [2.531, 0.472, 12.092], [4.183, 9.732, 8.188], [7.43, 0.274, 12.031], [0.881, 2.665, 6.056], [4.234, 6.1, 6.133], [9.424, 8.295, 10.271], [5.506, 6.011, 14.302], [4.647, 2.777, 14.456], [3.463, 6.598, 9.745], [3.01, 3.944, 6.663], [10.464, 6.344, 6.812], [6.355, 4.455, 5.448], [4.367, 0.51, 7.226], [0.913, 4.275, 12.629], [1.999, 2.017, 12.052], [6.453, 5.751, 9.396], [2.219, 2.569, 6.975], [7.271, 3.165, 5.863], [0.375, 2.112, 9.261], [5.058, 6.428, 9.871], [9.401, 7.14, 5.806], [5.075, 1.674, 8.129], [4.0, 6.856, 19.009], [9.136, 9.799, 22.162], [0.942, 8.648, 15.16], [0.298, 7.168, 18.976], [5.636, 8.336, 20.768], [9.124, 6.088, 18.391], [2.136, 0.559, 20.582], [2.137, 3.084, 20.77], [7.387, 0.593, 22.538], [6.889, 8.374, 17.348], [3.915, 1.49, 18.705], [7.473, 4.828, 17.968], [7.385, 7.217, 21.058], [3.884, 5.843, 22.53], [0.192, 6.65, 12.981], [4.0, 2.448, 16.385], [2.137, 9.801, 22.163], [3.887, 8.651, 22.59], [9.134, 0.553, 20.579], [5.776, 0.495, 18.476], [7.298, 1.919, 18.86], [7.22, 7.093, 18.96], [7.605, 9.917, 18.47], [5.204, 9.339, 17.684], [0.386, 3.383, 16.525], [3.886, 0.593, 22.533], [2.136, 8.334, 20.771], [2.536, 6.364, 16.682], [5.637, 5.81, 20.577], [2.183, 7.323, 18.339], [3.886, 1.968, 21.063], [9.136, 3.079, 20.774], [5.636, 4.552, 22.159], [7.383, 3.403, 22.588], [3.885, 7.22, 21.06], [4.071, 6.733, 15.525], [7.385, 8.651, 22.585], [2.438, 9.829, 14.711], [10.133, 10.222, 17.16], [0.388, 3.4, 22.588], [2.164, 2.832, 17.125], [5.637, 9.802, 22.162], [9.138, 8.33, 20.77], [0.384, 5.841, 22.538], [9.096, 0.869, 18.439], [8.882, 7.43, 16.849], [9.14, 5.803, 20.577], [2.109, 0.674, 18.23], [2.13, 5.808, 20.58], [3.887, 3.402, 22.588], [2.86, 0.627, 16.179], [9.619, 9.014, 15.765], [0.386, 7.214, 21.064], [3.882, 8.559, 15.018], [5.646, 5.584, 18.451], [2.219, 9.248, 18.105], [0.387, 8.65, 22.59], [7.386, 5.844, 22.53], [7.978, 1.947, 14.606], [2.136, 4.552, 22.161], [7.385, 1.966, 21.064], [9.192, 2.359, 17.079], [4.945, 4.028, 17.259], [0.387, 1.965, 21.062], [5.636, 3.085, 20.768], [7.534, 9.391, 15.743], [10.303, 4.699, 17.84], [0.451, 1.588, 18.956], [5.639, 0.559, 20.581], [9.136, 4.551, 22.162], [0.384, 0.591, 22.534], [5.588, 6.79, 16.841], [2.592, 5.815, 13.799], [0.245, 1.996, 14.972], [6.634, 4.439, 10.311], [9.868, 1.929, 12.576], [5.725, 1.367, 16.574], [6.452, 0.015, 14.198], [7.213, 3.119, 16.549], [9.706, 10.088, 11.683], [4.398, 6.998, 12.328], [10.356, 5.862, 10.977]]}, "notes_on_the_results": {"known_limit": "Where our DFT code holds a lanthanide's 4f shell in the core, it uses pslibrary's PAW files with an added f projector. That projector was set by agreement with VASP, so a repeat in VASP isn't wholly independent. "}, "run_times": ["melt and quench of 2 cells with the learned potential PET-MAD, 64 runs (154 atoms): 2,962 to 6,970 s each on 4 vCPUs (AMD EPYC).", "r²SCAN relaxation in our DFT code, 128 runs (154 atoms): 125 to 928 s each on 16 vCPUs (AMD EPYC, Intel Xeon).", "HSE06 single point in our DFT code, 4 runs (154 atoms): 391 to 704 s each on 16 vCPUs (AMD EPYC, Intel Xeon)."]}